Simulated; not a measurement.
{"formula": "Fr3LuF6", "space_group": "I4/m", "property": "refractive index and optical absorption", "method": {"name": "r²SCAN with spin–orbit coupling, by independent particles, with the shift that would give HSE06's gap without the coupling, and without excitons, local fields or phonons", "program": "dft", "known_error": "In our tests it missed 15 measured gaps of compounds of Tl, Pb or Bi by 0.4 eV on average, mostly too low, and eight refractive indices were 4% too high."}, "notes": ["Each transition is smeared by 0.1 eV, which limits how well an onset is placed.", "r²SCAN puts lutetium's filled 4f level too high, so it may form the valence top here or mix into it, where a real crystal's doesn't.", "The onsets rest on HSE06's gap, which is too narrow in such halides, and leave out excitons, which lower a real edge and so take back part of that error. In our tests on five, that gap lay from 1.5 eV under the measured edge of absorption to 0.3 above it.", "The remaining notes are on the crystal's structure and ground state.", "Rough estimates, from structures that learned potentials relaxed, put some other structures of this formula higher, and DFT didn't calculate them.", "Nearly all the compounds of Fr from which the hull is built are copies of like elements' compounds, so a missing competing phase is likelier than usual.", "r²SCAN puts Lu's filled 4f levels above fluorine's 2p band, so a fluoride's gap can be too narrow in r²SCAN. In our tests two Lu fluorides' gaps lay 1.2 to 1.3 eV under those with Y in place of Lu, against 0.2 to 0.3 in HSE06.", "The gap of a halide in r²SCAN is typically 25 to 35% too narrow, by our tests.", "With spin–orbit coupling a gap in r²SCAN is usually too narrow, so it needn't be nearer the real one than the gap without."], "structure": {"cell": {"a": 6.91, "c": 10.197}, "sites": [["Fr", "2a", 0, 0, 0], ["Fr", "4d", 0, 0.5, 0.25], ["Lu", "2b", 0, 0, 0.5], ["F", "4e", 0, 0, 0.2899], ["F", "8h", 0.2208, 0.3679, 0]], "relaxed_in": "r²SCAN", "starting_structure": "a guess, made by putting other elements into another crystal's structure, with its cell estimated from like compounds, by learned potentials and a fit to DFT's volumes"}, "values": {"refractive_index_at_long_wavelengths": 1.52, "electronic_permittivity": 2.3, "refractive_index_at_589_nm": 1.53, "birefringence_at_long_wavelengths": 0.001, "birefringence_at_589_nm": 0.001, "abbe_number": 86, "onset_of_direct_absorption_at_1_per_μm_eV": 7.95, "onset_above_band_gap_eV": 1.35, "onset_of_direct_absorption_at_10_per_μm_eV": 9.34, "direct_absorption_at_589_nm_per_μm": 0, "efficiency_of_an_ideal_solar_cell_0.5_μm_thick_by_direct_absorption_percent": 0.0}, "ground_state": {"method": "r²SCAN", "program": "dft", "energy_above_hull_meV_per_atom": 0, "magnetic_order": "none"}, "notes_on_the_results": {"notes": ["Every transition is moved up by 2.00 eV, which without the coupling would make the least direct gap 7.32 eV, as in HSE06. The coupling narrows r²SCAN's least direct gap by 0.63 eV, to 4.69 eV, which the shift makes 6.69 eV. It narrows r²SCAN's band gap by 0.63 eV, and the same change turns the 7.24 eV in HSE06 into 6.61 eV.", "Direct absorption that is under 1 per μm, but can still matter in a thick piece, begins at the least direct gap of 6.69 eV.", "The polarisations' onsets lie close together: their spread, from where one reaches 1 per μm to where all do, is 0.07 eV.", "Up to 14 eV, the mean ε₂, smoothed by 0.1 eV, has peaks of 2.9 at 12.5 eV and 3.3 at 13.7 eV.", "Without the coupling, by the same functional and shift, absorption would reach 1 per μm at 7.64 eV, which is 0.40 eV above its band gap of 7.24 eV; the spread between polarisations would be 0.36 eV; the index at 589 nm would be 1.52; the Abbe number would be 91.1; a film's efficiency would be 0.0%.", "HSE06's own gap with the coupling is 6.93 eV, where this spectrum takes 6.61."]}, "run_times": {"this_property": ["r²SCAN single point (10 atoms, 4×4×4 k-mesh): 8 s on 4 vCPUs (AMD EPYC).", "HSE06 single point with band energies (10 atoms, 3×3×3 k-mesh, bands at 4 k-points): 15 s on 16 vCPUs (AMD EPYC).", "r²SCAN+SOC single point with band energies (10 atoms, 4×4×4 k-mesh, with a search for the band edges over many further k-points): 85 s on 16 vCPUs (AMD EPYC).", "r²SCAN+SOC single point with independent-particle optics (10 atoms, 5×5×5 k-mesh, 15×15×15 k-mesh for the optics, 100 empty bands): 24 min on 32 vCPUs (AMD EPYC).", "r²SCAN single point with independent-particle optics (10 atoms, 5×5×5 k-mesh, 15×15×15 k-mesh for the optics, 50 empty bands): 2.8 min on 16 vCPUs (AMD EPYC).", "r²SCAN single point with independent-particle optics (10 atoms, 4×4×4 k-mesh, 50 empty bands, k·p interpolation between the k-points): 2.1 min on 4 vCPUs (AMD EPYC).", "Together these used 14 vCPU-hours."]}}